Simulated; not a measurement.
{"formula": "Tm5Sb3", "space_group": "Pnma", "property": "Mössbauer parameters", "of": {"nucleus": "121Sb"}, "method": {"name": "r²SCAN+rVV10", "program": "our DFT code", "known_error": "In our tests its isomer shifts missed 16 measured ones by 0.5 mm/s on average, and its quadrupole couplings missed 83 measured ones of various elements, three of them Sb's, by 10% in the median."}, "notes": ["The parameters are for atoms at rest. Velocities are for the γ ray of 37.13 keV. The coupling is eQVzz, for the ground level's tabulated quadrupole moment Q of −543 mb (Stone, IAEA, INDC(NDS)-0833, 2021). A site's number counts its element's sites in the structure's order.", "The isomer shift is against InSb, from the density at the nucleus by a straight line that is fitted to the measured shifts of 16 sites. In our tests that line put InSb itself at +0.47 mm/s, and not at zero. How well it ranks similar crystals hasn't been tested. Any hyperfine field from the 4f moments of Tm is left out.", "Spin–orbit coupling is left out, which can move the gradients at and beside Sb. In our tests it moved some heavy elements' by next to nothing, and Bi's in Bi₂Se₃ by over half.", "The remaining notes are on the crystal's structure and ground state.", "Tm is calculated as trivalent, with its 4f electrons held in the core, so their moment and levels are left out. Its PAW file is pslibrary's, regenerated with an added f projector that was set by agreement with VASP.", "The ground state's values with spin–orbit coupling are our DFT code's without it, plus the changes that VASP finds in r²SCAN, since our DFT code can't add it with our PAW files that hold 4f electrons in the core."], "structure": {"cell": {"a": 11.601, "b": 9.085, "c": 7.969}, "sites": [["Tm", "4c", 0.0048, 0.25, 0.0239], ["Tm", "4c", 0.2276, 0.25, 0.3271], ["Tm", "4c", 0.2911, 0.25, 0.8428], ["Tm", "8d", 0.0661, 0.0597, 0.6909], ["Sb", "4c", 0.4754, 0.25, 0.0967], ["Sb", "8d", 0.1745, 0.5088, 0.0631]], "relaxed_in": "r²SCAN+rVV10", "starting_structure": "a measured one from the Crystallography Open Database"}, "values": {"sites": {"Sb1": {"isomer_shift_mm_per_s": 1.84, "quadrupole_coupling_mm_per_s": -2.94, "Vzz_1e21_V_per_m2": 6.71, "asymmetry": 0.29, "Vzz_axis": "at 84° to its shortest bond (to Tm)"}, "Sb2": {"isomer_shift_mm_per_s": 1.88, "quadrupole_coupling_mm_per_s": -2.02, "Vzz_1e21_V_per_m2": 4.61, "asymmetry": 0.77, "Vzz_axis": "at 87° to its shortest bond (to Tm)"}}, "mean_isomer_shift_mm_per_s": 1.87}, "ground_state": {"method": "r²SCAN+rVV10", "program": "our DFT code", "energy_above_hull_meV_per_atom": 0, "magnetic_order_without_4f_moments": "none"}, "notes_on_the_results": {"notes": ["By Löwdin's projections, Sb1's valence shell holds 1.43 s and 3.83 p electrons, of which the p orbital along the axis of Vzz holds 1.25 electrons, and the two across it 1.29 each on average; Sb2's valence shell holds 1.47 s and 3.83 p electrons, of which the p orbital along the axis of Vzz holds 1.26 electrons, and the two across it 1.28 each on average. These counts move charge from anions to cations, so they compare only between sites with like neighbours, and to about 0.03 electron. In our tests an imbalance of under 0.2 electron followed the gradient poorly. In a few test crystals an s electron was worth about −19 mm/s of shift, and a p electron +1."]}, "run_times": {"this_property": ["Our DFT code, r²SCAN+rVV10 single point with electric field gradients, 2 runs (32 atoms): 36 s (72 k-points) and 46 s (120 k-points) on 16 vCPUs (AMD EPYC).", "Our DFT code, r²SCAN+rVV10 single point (32 atoms, 120 k-points): 95 s on 16 vCPUs (AMD EPYC).", "Together these used 47 vCPU-minutes."]}}